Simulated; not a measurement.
{"formula": "YAgOTe", "space_group": "P4/nmm", "property": "dielectric response", "method": {"name": "r²SCAN perturbation theory, at 0 K", "program": "dft"}, "notes": ["The indices and the reflectance, at normal incidence, hold well below the gap and above the vibrations, and the polarisability is by Clausius and Mossotti's relation. A single permittivity is a mean over directions, and the single index and the reflectance follow from the mean electronic permittivity. The principal indices are listed lowest first, and the birefringence is their spread.", "Tensors have x along a and y in the plane of a and b, and a Born tensor is that of the atom at its site's listed position, with a row for each direction of the field.", "The listed frequencies are harmonic, at Γ and transverse, with each degenerate set given once. Stability away from Γ wasn't calculated.", "The values leave out spin–orbit coupling.", "The remaining notes are on the crystal's structure and ground state.", "r²SCAN puts Cu's and Ag's filled d levels too high, so such a compound's gap is typically 0.6 to 1.1 eV too narrow, and can close.", "With spin–orbit coupling a gap in r²SCAN is usually too narrow, so it needn't be nearer the real one than the gap without."], "caution": "Some of these results are doubtful; see the notes after them.", "values": {"static_permittivity": 20.1, "electronic_permittivity": 7.69, "ionic_permittivity": 12.4, "refractive_index": 2.77, "principal_refractive_indices": [2.726, 2.796, 2.796], "birefringence": 0.07, "reflectance_below_the_gap": 0.221, "electronic_polarisability_Å3_per_formula_unit": 13.5, "static_permittivity_tensor": [[22.2, 0, 0], [0, 22.2, 0], [0, 0, 15.7]], "electronic_permittivity_tensor": [[7.82, 0, 0], [0, 7.82, 0], [0, 0, 7.43]], "born_charges_e": [{"site": "Ag", "mean": 1.0, "tensor": [[1.02, 0, 0], [0, 1.02, 0], [0, 0, 0.96]]}, {"site": "Y", "mean": 4.62, "tensor": [[4.53, 0, 0], [0, 4.53, 0], [0, 0, 4.8]]}, {"site": "O", "mean": -3.35, "tensor": [[-3.1, 0, 0], [0, -3.1, 0], [0, 0, -3.85]]}, {"site": "Te", "mean": -2.27, "tensor": [[-2.45, 0, 0], [0, -2.45, 0], [0, 0, -1.9]]}], "infrared_active_frequencies_cm-1": [42, 76, 98, 137, 332, 437], "permittivity_that_each_adds": [0.11, 6.62, 0.33, 1.28, 2.89, 1.14], "other_optical_frequencies_cm-1": [69, 74, 130, 133, 159, 217, 339, 469], "highest_polar_longitudinal_frequency_cm-1": 532}, "structure": {"origin_choice": 2, "cell": {"a": 4.04, "c": 10.012}, "sites": [["Ag", "2a", 0.75, 0.25, 0], ["Y", "2c", 0.25, 0.25, 0.3954], ["O", "2b", 0.75, 0.25, 0.5], ["Te", "2c", 0.25, 0.25, 0.7903]], "relaxed_in": "r²SCAN", "starting_structure": "a calculated one from the Alexandria database"}, "ground_state": {"method": "r²SCAN", "program": "dft", "energy_above_hull_meV_per_atom": 36, "magnetic_order": "none"}, "notes_on_the_results": {"notes": ["The k-mesh may be coarse for the vibrations. It wasn't refined further, since a small error in their forces would change the static permittivity by under 4%.", "Of the 12.4 that the ions add to the mean permittivity, 6.62 comes from the vibration at 76 cm⁻¹ (kinetic energy 60% Te and 29% Y), 2.89 from that at 332 cm⁻¹ (86% O and 14% Y) and 1.28 from that at 137 cm⁻¹ (56% Te and 38% Ag). The lowest vibration that adds 0.1 or more is at 42 cm⁻¹ (60% Ag and 32% Y), and adds 0.11. The polar vibrations' mean frequency, weighted by what each adds and taken over inverse squares, is 96 cm⁻¹.", "The lowest optical vibration's kinetic energy is 60% Ag and 32% Y, and the highest one's 100% O.", "The structure's symmetry forbids piezoelectricity."], "on_the_method": {"known_error": "In our tests against measurements, in r²SCAN, electronic permittivities over 5, in transition metals' compounds, were typically 16% too high (12 crystals), and static ones from 20 to 40 were 16% off (20, mostly measured at room temperature)."}}, "run_times": {"this_property": ["r²SCAN DFPT Γ-point phonons, permittivity and Born charges with their ground state (8 atoms, 100 k-points, further k-points of its own for the field's response): 37 s on 16 vCPUs (Intel Xeon)."]}}